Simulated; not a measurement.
{"formula": "Np2TcIr3P4", "space_group": "P-4m2", "property": "electric field gradients and quadrupole couplings", "method": {"name": "r²SCAN", "program": "dft", "known_error": "These runs use the DFT code's usual PAW data, as the ground state did."}, "notes": ["The gradients are for atoms at rest. Vzz is the tensor's principal value of largest size. A coupling is the size of eQVzz/h, for the isotope's tabulated quadrupole moment Q (Stone, IAEA, INDC(NDS)-0833, 2021). A site's number counts its element's sites in the structure's order.", "Spin–orbit coupling is left out, which can move the gradients at and beside Np and Ir. In our tests it moved some heavy elements' by next to nothing, and Bi's in Bi₂Se₃ by over half.", "The remaining notes are on the crystal's structure and ground state.", "A partly filled 5f shell has several states in r²SCAN, and a calculation can end in one that is up to 0.1 eV per atom above the lowest, with another gap and another ranking of the magnetic orders. In our tests, r²SCAN's volumes for metals with moments on uranium, plutonium or americium ran from 6% too small to 15% too large.", "The ground state's moments on neptunium are the spins alone, without the orbital moments that spin–orbit coupling brings. The real moments on neptunium, and their order, may be quite different, and in many such metals they vanish.", "DFT can miss strong correlation in the 5f bands of neptunium, so the real states at the Fermi level may be quite different.", "r²SCAN can give a metal moments that are too large, or that the real one lacks, and can choose the wrong order."], "caution": "Some of these results are doubtful; see the notes after them.", "structure": {"cell": {"a": 4.193, "c": 9.348}, "sites": [["Np", "2g", 0, 0.5, 0.2607], ["Tc", "1a", 0, 0, 0], ["Ir", "1b", 0.5, 0.5, 0], ["Ir", "2g", 0, 0.5, 0.6138], ["P", "1c", 0.5, 0.5, 0.5], ["P", "1d", 0, 0, 0.5], ["P", "2g", 0, 0.5, 0.8708]], "relaxed_in": "r²SCAN", "starting_structure": "a calculated one from the Alexandria database"}, "values": {"sites": {"Np": {"Vzz_1e21_V_per_m2": null}, "Tc": {"Vzz_1e21_V_per_m2": -0.74, "asymmetry": 0.5, "isotope": "99Tc", "quadrupole_coupling_size_MHz": 2.3, "highest_NQR_line_MHz": 0.375}, "Ir1": {"Vzz_1e21_V_per_m2": 4.57, "asymmetry": 0.12, "Vzz_axis": "at 60° to its shortest bond (to P)", "isotope": "191Ir", "quadrupole_coupling_size_MHz": 90.2, "highest_NQR_line_MHz": 45.2}, "Ir2": {"Vzz_1e21_V_per_m2": -3.74, "asymmetry": 0.61, "Vzz_axis": "along c (towards a neighbouring P)", "isotope": "191Ir", "quadrupole_coupling_size_MHz": 73.8, "highest_NQR_line_MHz": 39.1}, "P1": {"Vzz_1e21_V_per_m2": -2.31, "asymmetry": 0.07}, "P2": {"Vzz_1e21_V_per_m2": -2.47, "asymmetry": 0.04}, "P3": {"Vzz_1e21_V_per_m2": 2.66, "asymmetry": 0.3}}}, "ground_state": {"method": "r²SCAN", "program": "dft", "energy_above_hull_meV_per_atom": 0, "magnetic_order": "antiferromagnetic"}, "notes_on_the_results": {"notes": ["In 10²¹ V/m², Vzz comes out as −6.96 (asymmetry 0.64) at Np. That isn't given as a value, since the f shell may be partly filled, and this calculation can't be relied on for which of its orbitals are filled.", "At Ir2, a coarser mesh of k-points changes the gradient by 15%.", "By Löwdin's projections in the DFT code, Ir1's d orbitals hold 8.05 electrons, and dxy + dx²−y² − (dxz + dyz)/2 − dz² is −0.17, with z along the axis of Vzz; Ir2's d orbitals hold 7.99 electrons, and dxy + dx²−y² − (dxz + dyz)/2 − dz² is −0.14, with z along the axis of Vzz. These counts move charge from anions to cations, so they compare only between sites with like neighbours, and to about 0.03 electron. A positive imbalance makes Vzz more positive, but uneven p orbitals, which aren't counted, often outweigh it.", "The gradient at Ir1 and Ir2 is less sure than the known error says.", "At Tc, P1, P2 and P3, a coarser mesh of k-points may change the gradient by up to a quarter, or by 0.04 × 10²¹ V/m² where it is small.", "The gradients are those of the magnetic state, whose order, uneven filling of the orbitals or slight distortion can give a site a gradient or an asymmetry that the structure's symmetry forbids. Where it makes a site's atoms differ, the largest is given. Vzz runs from −3.74 to −3.57 at Ir2, from −6.96 to −6.72 at Np and from +2.53 to +2.66 at P3. An NQR line leaves out the hyperfine field of that order, which would split it.", "The remaining notes are on the crystal's structure and ground state.", "In its magnetic order, a distortion strains the crystal by up to 0.3% and shifts atoms by up to 0.02 Å, which is averaged out in the structure that is given."]}, "run_times": {"this_property": ["r²SCAN single point with electric field gradients (20 atoms, 550 k-points, spin-polarised): 3.6 min on 16 vCPUs (Intel Xeon).", "r²SCAN single point with electric field gradients on a coarser k-mesh as a check (20 atoms, 300 k-points, spin-polarised): 6.1 min on 16 vCPUs (Intel Xeon).", "r²SCAN single point (20 atoms, 300 k-points, spin-polarised): 5.4 min on 16 vCPUs (Intel Xeon).", "Together these used 4.0 vCPU-hours."]}}